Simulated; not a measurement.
{"formula": "RbLiCdS2", "space_group": "C2/m", "property": "spin–orbit splittings at the band edges", "method": {"name": "r²SCAN with spin–orbit coupling", "program": "dft", "known_error": "In our tests on 11 semiconductors with no atom heavier than tellurium, r²SCAN's split-off energies were typically 5% under the measured ones (in Carrier and Wei, arXiv:cond-mat/0403409), while its gaps are usually too narrow, and its spin splittings have had only one test against measurement (Sakano et al., arXiv:1205.3005)."}, "notes": ["The bands, and so the gap, were made self-consistent with spin–orbit coupling, with no atom moved.", "The crystal has an inversion, which with time reversal keeps every level twofold, so no band's spins are split.", "The remaining notes are on the crystal's structure and ground state.", "The gap in r²SCAN+rVV10 is typically 20 to 30% too narrow, by our tests."], "structure": {"cell": {"a": 13.159, "b": 4.214, "c": 9.307, "beta": 98.71}, "sites": [["Rb", "4i", 0.1584, 0, 0.1616], ["Li", "4i", 0.1812, 0, 0.5573], ["Cd", "4i", 0.4464, 0, 0.3206], ["S", "4i", 0.1265, 0, 0.8058], ["S", "4i", 0.3668, 0, 0.567]], "relaxed_in": "r²SCAN+rVV10", "starting_structure": "a calculated one from the Alexandria database"}, "values": {"r²SCAN_gap_without_the_coupling_eV": 2.43, "r²SCAN_gap_with_the_coupling_eV": 2.43, "valence_top_at": "Γ", "conduction_bottom_at": "Γ", "valence_spin_splitting_meV": 0, "valence_spin_splitting_coefficient_α_eV_Å": 0, "conduction_spin_splitting_meV": 0, "conduction_spin_splitting_coefficient_α_eV_Å": 0}, "ground_state": {"method": "r²SCAN+rVV10", "program": "dft", "energy_above_hull_meV_per_atom": 27, "magnetic_order": "none"}, "notes_on_the_results": {"notes": ["Without the coupling, the valence edge at Γ has three levels within 274 meV. With it, the second pair of levels there lies 83 meV lower than the first, and the third 283 meV lower. The closest fit to one threefold level has a split-off energy of 58 meV. That doesn't count as a value, since unrelated levels can fit an energy so far under their spread by chance.", "Without the coupling, the conduction edge isn't a threefold level that lies clear of the other bands, so it gets no split-off energy.", "The remaining notes are on the crystal's structure and ground state.", "The crystal lies 27 meV per atom above another structure of this formula, one from OQMD in space group I-4m2."]}, "run_times": {"this_property": ["r²SCAN single point, 2 runs (10 atoms): 11 s (48 k-points) and 24 s (162 k-points) on 4 vCPUs (Intel Xeon).", "r²SCAN single point with band energies (10 atoms, 48 k-points, bands at 85 k-points): 10 s on 16 vCPUs (Intel Xeon).", "r²SCAN single point with band energies (10 atoms, 48 k-points, bands at 11 k-points): 9 s on 4 vCPUs (Intel Xeon).", "r²SCAN+SOC single point with band energies (10 atoms, 48 k-points, with a search for the band edges over many further k-points): 14 s on 16 vCPUs (Intel Xeon).", "Together these used 9.3 vCPU-minutes."]}}